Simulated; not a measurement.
{"step": "iPr-amd* + CH3CH2OH* → HiPr-amd* + CH3CH2O*", "abbreviations": {"HiPr-amd": "N,N'-diisopropylacetamidine, C8H18N2", "iPr-amd": "N,N'-diisopropylacetamidinate, C8H17N2"}, "face": "Cu(111)", "about": "Part of a network of reactions for the thermal atomic layer deposition of Cu on itself. The slab was cut from the crystal at rev-vdW-DF2's lattice (a = 3.608 Å), and is 6.2 Å thick, with its lowest 50% of atoms held. In rev-vdW-DF2's tests of this slab with Cl, CO and an adatom, a finer k-mesh than the energies' moved an energy of adsorption by up to 0.02 eV (1.4%), a wider cell (where the site was the same) by 0.03 eV (2.2%), and more held layers by 0.04 eV (3.0%), where the percentages are of those energies' mean size.", "method": "Plane-wave PAW DFT in our DFT code. rev-vdW-DF2 made the structures and vibrations, from starts that learned potentials proposed, and r²SCAN+rVV10, optB88-vdW and RPBE are single points on those structures. optB88-vdW is close kin to rev-vdW-DF2, so their agreement shows little, and RPBE has no dispersion, so it binds large fragments too weakly. A star marks what is adsorbed. Each fragment is alone in its cell on a clean face, where a film that grows is crowded and rough. Energies are electronic, with no zero-point energy unless they say so. The slab is Cu100, with its lowest 50 atoms held, in a cell of 1.41 nm² by 25 Å, with a dipole correction. Its k-mesh is 2×2 shifted for structures and 3×3 shifted for energies, which are extrapolated from a Gaussian smearing of 0.2 eV. Each energy had a search for lower electronic states. rev-vdW-DF2's also tested for a magnet, and the other methods have spin only where it found one. Wavenumbers are with the slab held still, so by the reduced mass the stretch of a bond to one of its atoms is too low, by up to about half where that atom is much the lighter. Reactants and products are each at their lowest found, and apart, from runs that aren't among those timed here. Atoms count as bonded within 1.22 times the sum of their covalent radii plus 0.1 Å, and hollows of different stacking aren't told apart.", "search": "The learned potential PET-MAD began 18 scans and 40 guesses with the bonds half made, and refined the lowest, which it also tried at 24 other places. Another learned potential climbed from 32 copies of the lowest tops. DFT tried 4 of the lowest paths, and a lower one may exist. Moves between sites and conformers are taken to be faster than the step. One calculator jumped between all these structures, which is the likely cause of any warning on its trajectory's energy.", "known_errors": ["Against 15 barriers of small molecules on Ru, Rh, Ir and NiAl, derived from measurements (three are those of functionals that match molecular beams, one of them RPBE), the mean absolute error was 0.41 eV (46% of the mean size) in rev-vdW-DF2, 0.50 (55%) in r²SCAN+rVV10, 0.35 (39%) in optB88-vdW and 0.16 (18%) in RPBE. On average rev-vdW-DF2 put the 7 from the gas 0.56 eV (77%) too low, the 5 splittings on the surface 0.29 eV (31%) too low and the 3 recombinations 0.28 eV (22%) too high. In rev-vdW-DF2, 29 differences between them of over 0.2 eV (0.87 on average) were 58% off, and 86% had the right sign. So rev-vdW-DF2 missed our pass mark (0.2 eV and 25%, with differences under 50% off and 85% right in sign). RPBE met it. Trends between faces are barely tested. No measured case had a halogen, a precursor or a large ligand, or was on Mo or a silicide.", "A random 162 steps were searched again on PET-MAD alone, about three times as hard and from another seed. In rev-vdW-DF2 its top was over 0.1 eV lower (about 14% of a typical barrier) in 24, and that much higher in 11. Only 10 of the lower ones were converged saddles that lead to the products, and those were at most 0.5 eV lower.", "As a test of the program alone, VASP made r²SCAN+rVV10 single points on the same structures for 1099 steps of smaller fragments without spin. Its barriers differed from our DFT code's by a mean 0.004 eV (0.6% of their mean size), and by at most 0.03."], "outcome": "The top is a saddle that was converged on DFT's forces, with a negative curvature along its mode. DFT relaxations from its two sides gave the structures before and after it. Those could stop at 0.05 eV/Å, so either may be a shelf and no true minimum.", "top_above_the_reactants_eV": {"rev-vdW-DF2": 0.08, "r²SCAN+rVV10": 0.04, "optB88-vdW": 0.07, "RPBE": 0.57, "range": "0.53 eV, 279% of their mean size (0.04 eV without RPBE)"}, "reaction_energy_eV": {"rev-vdW-DF2": -0.28, "r²SCAN+rVV10": -0.31, "optB88-vdW": -0.3, "RPBE": -0.35, "range": "0.07 eV, 23% of their mean size (0.03 eV without RPBE)", "signs": "agree"}, "rates": {"about": "By transition-state theory, at kT/h over the highest in free energy of the top and the two sides, with no tunnelling, diffusion or count of equivalent paths. Where two fragments meet, a constant is per site, and is to be multiplied by both coverages. The adsorbate's atoms vibrate harmonically on a rigid slab, with imaginary modes and those under 50 cm⁻¹ raised to that, which understates the entropy of what is loosely bound.", "°C": [200, 300, 400], "forward": {"rev-vdW-DF2_zero_point_change_to_the_top_eV": -0.1, "rev-vdW-DF2_prefactor_over_the_top_at_300_°C_per_s": "9.7e+10", "log10_rate_constant_per_s": {"rev-vdW-DF2": [11.3, 11.2, 11.1], "r²SCAN+rVV10": [11.7, 11.6, 11.5], "optB88-vdW": [11.4, 11.3, 11.2], "RPBE": [6.1, 6.9, 7.5], "range": [5.6, 4.7, 4.0], "range_without_RPBE": [0.4, 0.4, 0.4]}}, "backward": {"rev-vdW-DF2_zero_point_change_to_the_top_eV": -0.13, "rev-vdW-DF2_prefactor_over_the_top_at_300_°C_per_s": "2.8e+11", "log10_rate_constant_per_s": {"rev-vdW-DF2": [9.0, 9.5, 9.8], "r²SCAN+rVV10": [9.2, 9.6, 9.8], "optB88-vdW": [8.9, 9.4, 9.7], "RPBE": [3.1, 4.5, 5.6], "range": [6.1, 5.1, 4.2], "range_without_RPBE": [0.3, 0.2, 0.1]}}}, "in_rev-vdW-DF2": {"apart": {"iPr-amd*": "N to 1 Cu (×2)", "CH3CH2OH*": "no bond to the slab", "CH3CH2O*": "O to 3 Cu", "HiPr-amd*": "N to 1 Cu"}, "along_the_path": {"before": {"eV_against_the_top_on_the_structures_mesh": -0.06, "parting_O35–H36_Å": 1.03, "forming_N17–H36_Å": 1.64, "bonded": "N to 1 Cu (×2)"}, "top": {"eV_against_the_top_on_the_structures_mesh": 0.0, "parting_O35–H36_Å": 1.21, "forming_N17–H36_Å": 1.29, "bonded": "N to 1 Cu (×2); O to 2 Cu"}, "after": {"eV_against_the_top_on_the_structures_mesh": -0.17, "parting_O35–H36_Å": 1.8, "forming_N17–H36_Å": 1.04, "bonded": "N to 1 Cu; O to 2 Cu"}}, "at_the_top": {"bonds_to_the_slab_Å": {"N6–Cu(s)": [2.02], "N17–Cu(s)": [2.26], "O35–Cu(s)": [2.15, 2.16]}, "own_bonds_Å": {"C1–C5": 1.51, "C5–N6": 1.31, "N6–C7": 1.49, "C7–C9": 1.53, "C7–C13": 1.53, "C5–N17": 1.39, "N17–C18": 1.49, "C18–C20": 1.53, "C18–C24": 1.52, "C28–C32": 1.52, "C32–O35": 1.44, "N17–H36": 1.29, "O35–H36": 1.21}, "bader_charge_e": -0.54, "bader_charges_e": {"C1": 0.02, "C5": 0.98, "N6": -1.11, "C7": 0.32, "C9": 0.01, "C13": 0.02, "N17": -1.07, "C18": 0.33, "C20": 0.01, "C24": 0.01, "C28": 0.02, "C32": 0.47, "O35": -1.09}, "work_function_eV": {"clean": 5.04, "with_it": 3.62}, "d_band_centre_of_the_bonded_atoms_when_clean_eV": -2.45, "largest_move_of_a_slab_atom_Å": 0.25, "wavenumbers_cm-1": "721i 42 56 61 67 86 94 105 115 125 139 143 151 152 177 193 201 215 234 242 250 269 276 316 339 377 382 429 434 456 480 493 549 614 683 766 775 807 859 861 884 895 908 930 933 986 1004 1005 1013 1073 1084 1106 1117 1121 1128 1152 1162 1256 1261 1273 1286 1311 1329 1332 1337 1346 1348 1353 1355 1367 1371 1395 1413 1415 1420 1422 1424 1427 1430 1431 1441 1446 1451 1459 1465 1554 2696 2813 2864 2876 2909 2923 2925 2927 2935 2956 2966 2976 2986 2990 3001 3006 3009 3011 3011 3012 3027 3144", "structure_Å": "C1 0.00 0.00 4.47; H2 0.95 0.06 5.02; H3 -0.60 0.87 4.76; H4 -0.52 -0.89 4.80; C5 0.26 -0.01 2.98; N6 -0.16 -0.98 2.21; C7 -0.87 -2.17 2.75; H8 -1.09 -2.77 1.83; C9 -2.26 -1.89 3.33; H10 -2.26 -1.52 4.36; H11 -2.79 -1.16 2.69; H12 -2.85 -2.83 3.31; C13 0.01 -3.11 3.57; H14 -0.54 -4.06 3.73; H15 0.29 -2.71 4.56; H16 0.93 -3.35 3.02; N17 1.04 1.01 2.45; C18 1.21 2.21 3.31; H19 1.33 1.87 4.36; C20 -0.02 3.12 3.25; H21 -0.09 3.61 2.26; H22 0.05 3.92 4.01; H23 -0.96 2.57 3.41; C24 2.47 2.99 3.00; H25 2.40 3.51 2.02; H26 2.61 3.79 3.75; H27 3.37 2.37 2.98; C28 3.59 -1.71 3.49; H29 2.61 -1.54 3.96; H30 3.48 -2.52 2.75; H31 4.29 -2.05 4.27; C32 4.11 -0.45 2.83; H33 4.23 0.37 3.56; H34 5.10 -0.63 2.38; O35 3.23 0.01 1.78; H36 2.20 0.48 2.18; Cu(s) -0.04 -1.02 0.19; Cu(s) 1.12 1.25 0.20; Cu(s) 2.56 -1.10 0.07; Cu(s) 3.82 1.17 0.06"}}, "notes": ["Whatever has over nine atoms other than H is in a wider cell than the rest. Each energy is taken against its own cell's clean slab."], "run_times": ["a search for a fragment's poses with the learned potential PET-MAD (127 atoms): 1,920 s on 16 vCPUs (Intel Xeon).", "a search for a step's saddles with the learned potential PET-MAD (136 atoms): 1,662 s on 16 vCPUs (AMD EPYC).", "rev-vdW-DF2 search for a saddle and its ends in our DFT code, with the learned potential PET-MAD choosing the steps, 2 runs (136 atoms): 1,101 to 1,958 s each on 16 vCPUs (AMD EPYC).", "rev-vdW-DF2 relaxation of a slab in our DFT code (100 atoms): 52 s on 16 vCPUs (AMD EPYC).", "rev-vdW-DF2 single point on a slab in our DFT code, with a search for lower electronic states, 3 runs (100 to 136 atoms): 39 to 880 s each on 16 vCPUs (AMD EPYC, Intel Xeon).", "r²SCAN+rVV10 single point on a slab in our DFT code, with a search for lower electronic states, 2 runs (100 to 136 atoms): 264 to 1,245 s each on 16 vCPUs (AMD EPYC, Intel Xeon).", "optB88-vdW single point on a slab in our DFT code, with a search for lower electronic states, 2 runs (100 to 136 atoms): 151 to 194 s each on 16 vCPUs (AMD EPYC, Intel Xeon).", "RPBE single point on a slab in our DFT code, with a search for lower electronic states, 2 runs (100 to 136 atoms): 118 to 174 s each on 16 vCPUs (AMD EPYC, Intel Xeon).", "searches for saddles and their ends with a learned potential, and not DFT (136 atoms): 26 s on one shared H100.", "rev-vdW-DF2 force constants of an adsorbate by finite differences in our DFT code, 6 runs (136 atoms): 1,395 to 3,733 s each on 16 vCPUs (AMD EPYC, Intel Xeon)."]}